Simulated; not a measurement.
{"formula": "PaNpO6", "space_group": "I4/mmm", "property": "refractive index and optical absorption", "method": {"name": "r²SCAN by independent particles, moved to HSE06's gap, without excitons, local fields, phonons or spin–orbit coupling", "program": "dft", "known_error": "In our tests on 54 crystals with direct gaps over 1.2 eV, it missed the refractive index measured below the gap by 3% on average, while Abbe numbers were about a quarter too high, and absorption near the edge was often only half the measured."}, "notes": ["The onsets share the error of HSE06's gap. In our three tests on gaps that end in an empty f level, HSE06 without spin–orbit coupling lay 0 to 1.1 eV above the measured optical gap.", "The remaining notes are on the crystal's structure and ground state.", "Few compounds of Pa have been made, so a missing competing phase is likelier than usual.", "The ground state's two gaps alone don't show whether spin–orbit coupling has inverted the bands.", "Where empty 5f levels set the gap, that in r²SCAN can be far narrower than a hybrid functional's, and we haven't tested it against measurement.", "With spin–orbit coupling a gap in r²SCAN is usually too narrow, unless the bands are inverted, so it needn't be nearer the real one than the gap without."], "caution": "Some of these results are doubtful; see the notes after them.", "structure": {"cell": {"a": 5.95, "c": 8.374}, "sites": [["Pa", "2a", 0, 0, 0], ["Np", "2b", 0, 0, 0.5], ["O", "4e", 0, 0, 0.2358], ["O", "8h", 0.2721, 0.2721, 0]], "relaxed_in": "r²SCAN", "starting_structure": "a calculated one from the Alexandria database"}, "values": {"refractive_index_at_long_wavelengths": 2.06, "electronic_permittivity": 4.23, "refractive_index_at_589_nm": 2.14, "refractive_index_at_589_nm_by_polarisation": {"across c": 2.15, "along c": 2.1}, "birefringence_at_long_wavelengths": 0.049, "birefringence_at_589_nm": 0.055, "abbe_number": null, "onset_of_direct_absorption_at_1_per_μm_eV": 3.87, "onset_above_band_gap_eV": 1.18, "onset_of_direct_absorption_at_10_per_μm_eV": 4.17, "direct_absorption_at_589_nm_per_μm": 0, "efficiency_of_an_ideal_solar_cell_0.5_μm_thick_by_direct_absorption_percent": 0.3}, "ground_state": {"method": "r²SCAN", "program": "dft", "energy_above_hull_meV_per_atom": 91, "magnetic_order": "none"}, "notes_on_the_results": {"notes": ["Every transition is moved up by 1.68 eV, which makes the least direct gap 2.69 eV, as in HSE06. That is also its band gap.", "The transition across r²SCAN's least direct gap, at Γ, is forbidden or nearly so: its Kane energy 2|p|²/m is under 0.01 eV. The first transition at that point whose mean Kane energy is 1 eV or more lies 1.99 eV higher.", "Direct absorption that is under 1 per μm, but can still matter in a thick piece, begins at the least direct gap of 2.69 eV.", "The polarisations' onsets lie close together: their spread, from where one reaches 1 per μm to where all do, is 0.06 eV.", "Up to 10 eV, the mean ε₂, smoothed by 0.1 eV, has peaks of 5.5 at 4.4 eV, 4.6 at 7.0 eV, 5.3 at 7.9 eV and 4.1 at 9.3 eV.", "The mean index rises by 0.0659 from 656 to 486 nm, for an Abbe number of 17.3, which doesn't count, since the crystal absorbs at or near those wavelengths.", "Sunlight (AM1.5G) offers 4.1 mA/cm² above the band gap of 2.69 eV, of which a film 500 nm thick on a mirror, with no reflection at its front, absorbs 0.1. With only the radiative loss of a perfect absorber with that gap, a film's efficiency would be 0.3%. That is as uncertain as the absorption near the edge.", "The shift exceeds the gap that it corrects, so the strength of the absorption near the edge is uncertain. With an empty 5f shell, the real absorption can begin far under HSE06's gap. UO₃'s begins about 1 eV under it (Wei et al., Chem. Sci. 16, 6744, 2025), and uranyl salts absorb from 2.5 eV (Skrodzki et al., Sci. Rep. 8, 11629, 2018), though our HSE06 gives UO₂F₂ a gap of 5.0 eV. If p, d or f levels of Pa and Np form a band edge, spin–orbit coupling mixes them, which can brighten a weak or forbidden transition, though not one that parity forbids. r²SCAN misplaces the f levels of Pa and Np, so the transitions from or to them are unreliable.", "Spin–orbit coupling, which is left out, narrows the least direct gap by 0.60 eV, and may move the onsets by as much. The absorption at 589 nm could then be much stronger. A solar cell's efficiency could be far from this one."]}, "run_times": {"this_property": ["HSE06 single point with band energies (8 atoms, 5×5×5 k-mesh, bands at 4 k-points): 47 s on 16 vCPUs (AMD EPYC).", "r²SCAN single point with independent-particle optics, 2 runs (8 atoms, 5×5×5 k-mesh): 9 s (1 k-point for the optics, 36 empty bands) and 60 s (54 empty bands, k·p interpolation between the k-points) on 4 vCPUs (AMD EPYC).", "Together these used 17 vCPU-minutes."]}}